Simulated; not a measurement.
{"formula": "PaTe2Br2", "space_group": "C2/m", "property": "band gap", "method": {"name": "HSE06, without phonons or spin–orbit coupling", "program": "dft", "known_error": "We have no test on such magnets, and in our tests on four magnetic dioxides of actinides HSE06 missed the measured gap by 0.3 eV on average."}, "notes": ["Whether the gap is direct is judged in the zone of the magnetic cell, which is twice as large as the crystal's primitive cell and folds its bands.", "HSE06 with spin–orbit coupling isn't set up here for magnets.", "Spin–orbit coupling, which is left out, splits a partly filled f shell, and may change this gap markedly.", "The remaining notes are on the crystal's structure and ground state.", "Few compounds of Pa have been made, so a missing competing phase is likelier than usual.", "A partly filled 5f shell has several states in r²SCAN, and a calculation can end in one that is up to 0.1 eV per atom above the lowest, with another gap and another ranking of the magnetic orders. In our tests, r²SCAN's volumes for metals with moments on uranium, plutonium or americium ran from 6% too small to 15% too large.", "The ground state's moments on protactinium are the spins alone, without the orbital moments that spin–orbit coupling brings. The real moments on protactinium, and their order, may be quite different, and in many such metals they vanish.", "DFT can miss strong correlation in the 5f bands of protactinium, so the real states at the Fermi level may be quite different.", "Without a U, r²SCAN+rVV10 can turn an insulating oxide or halide with moments into a metal.", "r²SCAN+rVV10 can give a metal moments that are too large, or that the real one lacks, and can choose the wrong order."], "caution": "The crystal's structure or ground state is in some doubt; see the notes after the results.", "structure": {"cell": {"a": 7.125, "b": 13.644, "c": 7.298, "beta": 113.29}, "sites": [["Pa", "4g", 0, 0.141, 0], ["Te", "4i", 0.1343, 0, 0.3689], ["Te", "4i", 0.3753, 0, 0.134], ["Br", "8j", 0.2152, 0.2158, 0.7526]], "relaxed_in": "r²SCAN+rVV10", "starting_structure": "a calculated one from the Alexandria database"}, "values": {"band_gap_eV": 0.14, "gap_type": "indirect", "least_direct_gap_eV": 0.23, "band_gap_with_spin_orbit_eV": null, "sizes_of_the_largest_moments_within_atomic_spheres_μB": {"Pa": 0.92}}, "ground_state": {"method": "r²SCAN+rVV10", "program": "dft", "energy_above_hull_meV_per_atom": 3, "band_gap_eV": 0.0, "band_gap_with_spin_orbit_eV": 0.0, "magnetic_order": "antiferromagnetic"}, "notes_on_the_results": {"notes": ["The remaining notes are on the crystal's structure and ground state.", "In its magnetic order, a distortion strains the crystal by up to 0.2% and shifts atoms by up to 0.02 Å, which is averaged out in the structure that is given.", "Spin–orbit coupling takes the ground state's density of states at the Fermi level from 0.39 to 0.48 per eV per atom."]}, "run_times": {"this_property": ["HSE06 single point with band energies, 3 runs (20 atoms, 18 k-points, spin-polarised): from 46 min (bands at 10 k-points) to 49 min (bands at 7 k-points) on 32 vCPUs (Intel Xeon), summing to 2.4 h.", "PBEsol+U single point, 2 runs (20 atoms, 4 k-points, spin-polarised): 31 to 52 s each on 4 vCPUs (Intel Xeon).", "PBEsol+U single point (20 atoms, 4 k-points, spin-polarised): 1.7 min on 16 vCPUs (Intel Xeon).", "PBEsol+U search for the lowest filling of the orbitals (20 atoms, 4 k-points, spin-polarised, light settings): 10 min on 4 vCPUs (Intel Xeon).", "Together these used 77 vCPU-hours."]}}